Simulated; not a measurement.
{"formula": "MgPd4Cu3", "space_group": "P4/mmm", "property": "surface energy and work function", "of": {"face": "(1 0 0)", "terminations": ["MgPd2Cu, with Pd2Cu2 at 2.13 Å beneath it as cut", "Pd2Cu2, with MgPd2Cu at 2.13 Å beneath it as cut"]}, "method": {"name": "r²SCAN on a slab", "program": "dft", "known_error": "In our r²SCAN tests, work functions were 0.2 eV too low on average and up to 0.7 (37 faces of 16 crystals), and five elements' mean surface energies within 21% of measurement; compounds' are untested."}, "notes": ["The surface stress is rough: in our test on one face of a metal, it went from 0.8 to 1.9 N/m with the mesh and the thickness.", "The slab's two sides differ, so its energy and stress are their means, and any pair of numbers is in the order of the terminations.", "The slab is bare and stoichiometric. A learned potential (PET-OMat) chose its cut and starting positions, from which r²SCAN relaxed it, with its middle held. A reconstruction may have been missed, and no other thickness was tried."], "structure": {"cell": {"a": 4.26, "c": 6.037}, "sites": [["Mg", "1a", 0, 0, 0], ["Pd", "4i", 0, 0.5, 0.256], ["Cu", "1b", 0, 0, 0.5], ["Cu", "1c", 0.5, 0.5, 0], ["Cu", "1d", 0.5, 0.5, 0.5]], "relaxed_in": "r²SCAN", "starting_structure": "a calculated one from the Alexandria database", "slab": {"atoms": 24, "thickness_A": 12.8, "surface_cell": {"a": 4.26, "b": 6.04, "gamma": 90.0}}}, "values": {"mean_surface_energy_J_per_m2": 1.52, "work_function_eV": [4.45, 4.88], "mean_tensile_surface_stress_averaged_over_directions_N_per_m": 1.7, "outer_atoms_move_out_from_slab_middle_A": [{"Mg": 0.18, "Pd": -0.11, "Cu": 0.01}, {"Pd": -0.03, "Cu": -0.06}]}, "ground_state": {"method": "r²SCAN", "program": "dft", "energy_above_hull_meV_per_atom": 2, "magnetic_order": "none"}, "notes_on_the_results": {"notes": ["The cut breaks 23.3 Pd–Cu (2.59 to 2.63 Å), 15.6 Pd–Pd (3.01 Å), 7.8 Cu–Cu (3.01 Å), 7.8 Mg–Cu (3.01 Å) and 7.8 Mg–Pd (2.63 Å) bonds per nm², for the two new faces together."]}, "run_times": {"this_property": ["The learned potential PET-OMat, first guess at the structure, which DFT may not use (8 atoms): 7 s on 4 vCPUs (AMD EPYC).", "The learned potential PET-OMat, screening and relaxations of candidate slabs, 3 runs (at most 112 atoms): from 58 s (1 face) to 3.2 min (13 faces) on 16 vCPUs (AMD EPYC), summing to 5.2 min.", "r²SCAN relaxation in a fixed cell, 6 runs (cell with vacuum): from 15 s (24 atoms, 81 k-points, 4 steps) to 55 s (48 atoms, 25 k-points, 4 steps) on 16 vCPUs (AMD EPYC), summing to 2.4 min.", "r²SCAN single point, 7 runs: from 18 s (24 atoms, 169 k-points, cell with vacuum) to 69 s (48 atoms, 56 k-points, cell with vacuum) on 16 vCPUs, summing to 4.2 min.", "r²SCAN single point, 3 runs (8 atoms): from 12 s (1,859 k-points) to 34 s (1,976 k-points) on 4 vCPUs (AMD EPYC), summing to 67 s.", "Together these used 3.2 vCPU-hours.", "These runs were for 6 cuts of its faces together."]}}